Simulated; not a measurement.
{"formula": "Bi2Pt2O7", "space_group": "Fd-3m", "property": "surface energy and band edges", "of": {"face": "(1 0 0)", "termination": "half a plane of Bi2Pt2, with O at 0.85 Å beneath it as cut"}, "method": {"name": "r²SCAN on a slab, with HSE06 for the band edges that are marked so", "program": "dft", "known_error": "In our tests on ten faces, ionisation energies were on average 0.4 eV off in HSE06 and 0.8 in r²SCAN, and up to 1.1 and 1.7 too low (MgO), and seven faces' affinities 0.3 and 0.4 eV off on average, and up to 0.9 and 1.2; the surface energy is untested."}, "notes": ["The band edges are the crystal's own, and leave out the face's states in the gap.", "The cut leaves half of one plane on each side, and a face that ends in a whole plane can have very different values.", "The cut breaks 14.7 Bi–O (2.26 to 2.54 Å) and 11.0 Pt–O (2.03 Å) bonds per nm², for the two new faces together.", "The slab is bare and stoichiometric. A learned potential (PET-OMat) chose its cut and starting positions, from which r²SCAN relaxed it, with its middle held. A reconstruction may have been missed.", "The remaining notes are on the crystal's structure and ground state.", "The ground state's two gaps alone don't show whether spin–orbit coupling has inverted the bands.", "With spin–orbit coupling a gap in r²SCAN is usually too narrow, unless the bands are inverted, so it needn't be nearer the real one than the gap without."], "caution": "Some of these results are doubtful; see the notes after them.", "structure": {"origin_choice": 2, "cell": {"a": 10.423}, "sites": [["Bi", "16c", 0, 0, 0], ["Pt", "16d", 0.5, 0.5, 0.5], ["O", "8a", 0.125, 0.125, 0.125], ["O", "48f", 0.4183, 0.125, 0.125]], "relaxed_in": "r²SCAN", "starting_structure": "a calculated one from the Materials Project", "slab": {"atoms": 66, "thickness_A": 15.6, "surface_cell": {"a": 7.37, "b": 7.37, "gamma": 90.0}}}, "values": {"surface_energy_J_per_m2": 1.19, "ionisation_energy_eV": 4.52, "electron_affinity_eV": 3.5, "ionisation_energy_hse06_eV": 5.12, "electron_affinity_hse06_eV": 3.03, "gap_at_face_eV": 0.67, "empty_surface_states_below_conduction_bottom_eV": 0.36, "tensile_surface_stress_averaged_over_directions_N_per_m": -1.4, "outer_atoms_move_out_from_slab_middle_A": {"Bi": -0.26, "Pt": -0.79}}, "ground_state": {"method": "r²SCAN", "program": "dft", "energy_above_hull_meV_per_atom": 11, "magnetic_order": "none"}, "notes_on_the_results": {"notes": ["The surface stress isn't converged with thickness: a thinner slab gives -2.0 N/m.", "The values leave out spin–orbit coupling, which takes the crystal's gap from 1.03 to 0.78 eV, and can move both band edges. If it inverts the bands, the real face may have states that cross the gap.", "The remaining notes are on the crystal's structure and ground state.", "In our tests on compounds of Rh, Ir, Pd, Pt or Au with oxygen or a halogen, so narrow a gap in r²SCAN was typically 45 to 65% narrower than HSE06's, which may itself be too wide."]}, "run_times": {"this_property": ["The learned potential PET-OMat, first guess at the structure, which DFT may not use (22 atoms): 8 s on 4 vCPUs (Intel Xeon).", "The learned potential PET-OMat, screening and relaxations of candidate slabs, 4 runs: from 1.7 min (at most 128 atoms, 1 face) to 4.7 min (at most 128 atoms, 7 faces) on 16 vCPUs, summing to 14 min.", "r²SCAN single point, 10 runs (cell with vacuum): from 22 s (66 atoms, 9 k-points) to 6.4 min (110 atoms, 48 k-points) on 16 vCPUs (Intel Xeon), summing to 17 min.", "r²SCAN single point, 4 runs: from 18 s (22 atoms, 36 k-points) to 85 s (44 atoms, 9 k-points, cell with vacuum) on 4 vCPUs (Intel Xeon), summing to 2.9 min.", "r²SCAN single point, 2 runs (22 atoms): 26 s (704 k-points) and 31 s (864 k-points) on 16 vCPUs (AMD EPYC).", "r²SCAN single point (66 atoms, 48 k-points, cell with vacuum): 6 s on one H100 GPU.", "r²SCAN single point (22 atoms, 112 k-points): 15 s on 4 vCPUs (AMD EPYC 9R45).", "r²SCAN relaxation in a fixed cell, 2 runs (66 atoms, cell with vacuum): 26 s (6 k-points, 6 steps) and 51 s (20 k-points, 5 steps) on 16 vCPUs (AMD EPYC).", "r²SCAN relaxation in a fixed cell, 6 runs (cell with vacuum): from 26 s (44 atoms, 9 k-points, 6 steps) to 3.8 min (110 atoms, 20 k-points, 6 steps) on 16 vCPUs (Intel Xeon), summing to 8.4 min.", "HSE06 single point (22 atoms, 4×4×4 k-mesh): 20 s on 16 vCPUs (AMD EPYC).", "r²SCAN single point with band energies, 2 runs (22 atoms, bands at 1 k-point): 11 s (3×3×3 k-mesh) and 13 s (4×4×4 k-mesh) on 4 vCPUs (Intel Xeon).", "r²SCAN single point with band energies (66 atoms, 16 k-points, bands at 16 k-points, cell with vacuum): 1.9 min on 16 vCPUs (Intel Xeon).", "HSE06 single point, 3 runs (cell with vacuum): from 2.3 min (44 atoms, 9 k-points) to 7.8 min (66 atoms, 6 k-points) on 16 vCPUs (Intel Xeon), summing to 13 min.", "Together these used 15 vCPU-hours and 6 s of an H100.", "These runs were for 3 cuts of its faces together."]}}